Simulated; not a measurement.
{"material": "amorphous Ta₀.₇Ga₀.₃O₂.₂ on 4H-SiC", "family": "amorphous insulators on GaN and silicon carbide", "design": {"channel": "4H-SiC", "host": "Ta", "guest": "Ga", "share": 0.3, "nitrogen": 0}, "what": "one periodic stack of amorphous Ta₀.₇Ga₀.₃O₂.₂ and 4H-SiC(0001), with two interfaces", "formula": "Ga9Ta21C120H24O78Si120", "method": "Quenched from the melt with the learned potential PET-MAD, and partly relaxed in r²SCAN with the channel's inner planes held. The barriers use this stack's line-up, HSE06 edges for the channel, and dielectric-dependent PBE0 edges for the vibrating glass. The channel is two mirrored halves, whose backs are capped with hydrogen and face each other across a gap.", "check_against_measurements": {"summary": "Barriers for holes were compared with 18 photoemission values from three groups, mostly of simple oxides on GaN. A change of insulator within one group's values was 0.63 eV off, against 1.03 eV for predicting no change, but among the metal oxides alone it was hardly better than predicting no change. Barriers for electrons failed the same check (1.6 eV off, no better than no change), and oxynitrides, the interface's own dipole and the other properties are unchecked.", "properties": {"barrier for holes": {"bar": "missed, with an error in a change of 0.63 eV, where 0.5 was allowed and predicting no change gives 1.03", "least_change_taken_as_resolved": "0.65 eV"}}, "failed": {"barrier for electrons": "an error in a change of 1.63 eV, against a bar of 0.50 and 1.60 for predicting no change"}}, "known_limit": "Against 12 measured cases on GaN and SiC, ten of this method's conduction edges were within about 0.8 eV, as often high as low. MgO's was about 3 eV too low, and that of an oxide of Al and Ti 1.5 eV too high. So a change in the barrier for electrons between insulators was no better than predicting none.", "caveats": ["By our own rule, a cell is partly crystallised if its cations' strongest Bragg peak is over half a perfect crystal's. Glassy ones have 0.15 to 0.4 of it, and some lie between.", "The hybrid's gaps of these glasses can miss those of real films by about 2 eV either way. Silica's is 9.9 eV against a measured 8.9 (Afanas'ev and Stesmans, 2000), and MgO's barriers on GaN are 2.3 eV for holes and 0.1 for electrons, against a measured 1.2 and 2.8 (Supardan and colleagues, 2019)."], "quench_ps": 13.8, "partly_crystallised": false, "strongest_bragg_peak_of_the_cations": 0.45, "barriers_ev": {"electrons": 0.402, "holes": 2.515}, "r2scan_gap_at_one_k_point_ev": 2.142, "largest_force_left_ev_angstrom": 0.133, "structure_from_learned_potential": {"lattice_angstrom": [[9.228, 5.328, 0.0], [-9.228, 5.328, 0.0], [0.0, 0.0, 45.008]], "sites_fractional": [["Si", 0.0023, 0.5027, 0.6074], ["Si", 0.1709, 0.8359, 0.6077], ["Si", 0.999, 0.0023, 0.6095], ["Si", 0.1655, 0.3335, 0.6084], ["Si", 0.3385, 0.6766, 0.6107], ["Si", 0.3292, 0.1641, 0.609], ["Si", 0.4902, 0.4951, 0.6099], ["Si", 0.6719, 0.833, 0.61], ["Si", 0.5032, 0.0037, 0.6081], ["Si", 0.6658, 0.3386, 0.6104], ["Si", 0.8387, 0.668, 0.6079], ["Si", 0.8366, 0.1689, 0.6083], ["C", 0.1701, 0.6694, 0.5944], ["C", 0.3356, 0.0016, 0.5942], ["C", 0.1644, 0.1668, 0.5945], ["C", 0.3312, 0.5043, 0.5958], ["C", 0.5064, 0.8368, 0.5954], ["C", 0.4971, 0.3328, 0.5955], ["C", 0.6652, 0.6626, 0.5964], ["C", 0.8335, 0.0001, 0.5948], ["C", 0.6696, 0.1723, 0.596], ["C", 0.834, 0.5006, 0.5945], ["C", 0.0029, 0.8375, 0.5947], ["C", 0.0011, 0.3355, 0.5944], ["Si", 0.1677, 0.6672, 0.5528], ["Si", 0.3336, 0.0003, 0.5527], ["Si", 0.166, 0.1663, 0.553], ["Si", 0.333, 0.501, 0.5534], ["Si", 0.5013, 0.8337, 0.5533], ["Si", 0.4995, 0.3333, 0.5534], ["Si", 0.6659, 0.6655, 0.5536], ["Si", 0.8332, 0.9997, 0.553], ["Si", 0.6671, 0.168, 0.5534], ["Si", 0.833, 0.4999, 0.5528], ["Si", 0.0007, 0.8345, 0.5529], ["Si", 0.0003, 0.3336, 0.5527], ["C", 0.1667, 0.5, 0.5391], ["C", 0.3333, 0.8333, 0.5391], ["C", 0.1667, 1.0, 0.5391], ["C", 0.3333, 0.3333, 0.5391], ["C", 0.5, 0.6667, 0.5391], ["C", 0.5, 0.1667, 0.5391], ["C", 0.6667, 0.5, 0.5391], ["C", 0.8333, 0.8333, 0.5391], ["C", 0.6667, 1.0, 0.5391], ["C", 0.8333, 0.3333, 0.5391], ["C", 0.0, 0.6667, 0.5391], ["C", 0.0, 0.1667, 0.5391], ["Si", 0.1667, 0.5, 0.497], ["Si", 0.3333, 0.8333, 0.497], ["Si", 0.1667, 1.0, 0.497], ["Si", 0.3333, 0.3333, 0.497], ["Si", 0.5, 0.6667, 0.497], ["Si", 0.5, 0.1667, 0.497], ["Si", 0.6667, 0.5, 0.497], ["Si", 0.8333, 0.8333, 0.497], ["Si", 0.6667, 1.0, 0.497], ["Si", 0.8333, 0.3333, 0.497], ["Si", 0.0, 0.6667, 0.497], ["Si", 0.0, 0.1667, 0.497], ["C", 0.1667, 0.6667, 0.483], ["C", 0.3333, 0.0, 0.483], ["C", 0.1667, 0.1667, 0.483], ["C", 0.3333, 0.5, 0.483], ["C", 0.5, 0.8333, 0.483], ["C", 0.5, 0.3333, 0.483], ["C", 0.6667, 0.6667, 0.483], ["C", 0.8333, 0.0, 0.483], ["C", 0.6667, 0.1667, 0.483], ["C", 0.8333, 0.5, 0.483], ["C", 0.0, 0.8333, 0.483], ["C", 0.0, 0.3333, 0.483], ["Si", 0.1667, 0.6667, 0.441], ["Si", 0.3333, 0.0, 0.441], ["Si", 0.1667, 0.1667, 0.441], ["Si", 0.3333, 0.5, 0.441], ["Si", 0.5, 0.8333, 0.441], ["Si", 0.5, 0.3333, 0.441], ["Si", 0.6667, 0.6667, 0.441], ["Si", 0.8333, 0.0, 0.441], ["Si", 0.6667, 0.1667, 0.441], ["Si", 0.8333, 0.5, 0.441], ["Si", 0.0, 0.8333, 0.441], ["Si", 0.0, 0.3333, 0.441], ["C", 1.0, 0.5, 0.4272], ["C", 0.1667, 0.8333, 0.4272], ["C", 0.0, 0.0, 0.4272], ["C", 0.1667, 0.3333, 0.4272], ["C", 0.3333, 0.6667, 0.4272], ["C", 0.3333, 0.1667, 0.4272], ["C", 0.5, 0.5, 0.4272], ["C", 0.6667, 0.8333, 0.4272], ["C", 0.5, 1.0, 0.4272], ["C", 0.6667, 0.3333, 0.4272], ["C", 0.8333, 0.6667, 0.4272], ["C", 0.8333, 0.1667, 0.4272], ["Si", 1.0, 0.5, 0.3851], ["Si", 0.1667, 0.8333, 0.3851], ["Si", 0.0, 0.0, 0.3851], ["Si", 0.1667, 0.3333, 0.3851], ["Si", 0.3333, 0.6667, 0.3851], ["Si", 0.3333, 0.1667, 0.3851], ["Si", 0.5, 0.5, 0.3851], ["Si", 0.6667, 0.8333, 0.3851], ["Si", 0.5, 1.0, 0.3851], ["Si", 0.6667, 0.3333, 0.3851], ["Si", 0.8333, 0.6667, 0.3851], ["Si", 0.8333, 0.1667, 0.3851], ["C", 0.1667, 0.6667, 0.3711], ["C", 0.3333, 0.0, 0.3711], ["C", 0.1667, 0.1667, 0.3711], ["C", 0.3333, 0.5, 0.3711], ["C", 0.5, 0.8333, 0.3711], ["C", 0.5, 0.3333, 0.3711], ["C", 0.6667, 0.6667, 0.3711], ["C", 0.8333, 0.0, 0.3711], ["C", 0.6667, 0.1667, 0.3711], ["C", 0.8333, 0.5, 0.3711], ["C", 0.0, 0.8333, 0.3711], ["C", 0.0, 0.3333, 0.3711], ["H", 0.1667, 0.6667, 0.3473], ["H", 0.3333, 0.0, 0.3473], ["H", 0.1667, 0.1667, 0.3473], ["H", 0.3333, 0.5, 0.3473], ["H", 0.5, 0.8333, 0.3473], ["H", 0.5, 0.3333, 0.3473], ["H", 0.6667, 0.6667, 0.3473], ["H", 0.8333, 0.0, 0.3473], ["H", 0.6667, 0.1667, 0.3473], ["H", 0.8333, 0.5, 0.3473], ["H", 0.0, 0.8333, 0.3473], ["H", 0.0, 0.3333, 0.3473], ["Si", 0.993, 0.4991, 0.9985], ["Si", 0.1656, 0.8327, 0.0001], ["Si", 0.001, 0.9978, 0.0047], ["Si", 0.1633, 0.3331, 0.9974], ["Si", 0.333, 0.6675, 1.0], ["Si", 0.3325, 0.1707, 0.0007], ["Si", 0.4989, 0.5053, 0.9984], ["Si", 0.6669, 0.8347, 0.999], ["Si", 0.4984, 0.0017, 0.0022], ["Si", 0.6667, 0.3336, 0.0007], ["Si", 0.8304, 0.6649, 0.0015], ["Si", 0.8288, 0.1595, 0.9983], ["C", 0.1636, 0.664, 0.0129], ["C", 0.3314, 0.0014, 0.0148], ["C", 0.1664, 0.1704, 0.0145], ["C", 0.3301, 0.4983, 0.0132], ["C", 0.5008, 0.8345, 0.014], ["C", 0.5004, 0.338, 0.0132], ["C", 0.6652, 0.6688, 0.0136], ["C", 0.8313, 0.9984, 0.0146], ["C", 0.6675, 0.1665, 0.0141], ["C", 0.8316, 0.4999, 0.0151], ["C", 0.9988, 0.8288, 0.0154], ["C", 0.9954, 0.3311, 0.0115], ["Si", 0.1658, 0.6658, 0.0554], ["Si", 0.3328, 0.0001, 0.0563], ["Si", 0.1673, 0.1686, 0.0562], ["Si", 0.3324, 0.4991, 0.0553], ["Si", 0.5004, 0.8333, 0.0559], ["Si", 0.5002, 0.3348, 0.0555], ["Si", 0.6661, 0.667, 0.0558], ["Si", 0.832, 0.9997, 0.0562], ["Si", 0.6675, 0.1669, 0.056], ["Si", 0.8334, 0.5001, 0.0563], ["Si", 0.9998, 0.8318, 0.0567], ["Si", 0.9992, 0.3329, 0.0548], ["C", 0.1667, 0.5, 0.0698], ["C", 0.3333, 0.8333, 0.0698], ["C", 0.1667, 1.0, 0.0698], ["C", 0.3333, 0.3333, 0.0698], ["C", 0.5, 0.6667, 0.0698], ["C", 0.5, 0.1667, 0.0698], ["C", 0.6667, 0.5, 0.0698], ["C", 0.8333, 0.8333, 0.0698], ["C", 0.6667, 1.0, 0.0698], ["C", 0.8333, 0.3333, 0.0698], ["C", 0.0, 0.6667, 0.0698], ["C", 0.0, 0.1667, 0.0698], ["Si", 0.1667, 0.5, 0.1119], ["Si", 0.3333, 0.8333, 0.1119], ["Si", 0.1667, 1.0, 0.1119], ["Si", 0.3333, 0.3333, 0.1119], ["Si", 0.5, 0.6667, 0.1119], ["Si", 0.5, 0.1667, 0.1119], ["Si", 0.6667, 0.5, 0.1119], ["Si", 0.8333, 0.8333, 0.1119], ["Si", 0.6667, 1.0, 0.1119], ["Si", 0.8333, 0.3333, 0.1119], ["Si", 0.0, 0.6667, 0.1119], ["Si", 0.0, 0.1667, 0.1119], ["C", 0.1667, 0.6667, 0.1259], ["C", 0.3333, 0.0, 0.1259], ["C", 0.1667, 0.1667, 0.1259], ["C", 0.3333, 0.5, 0.1259], ["C", 0.5, 0.8333, 0.1259], ["C", 0.5, 0.3333, 0.1259], ["C", 0.6667, 0.6667, 0.1259], ["C", 0.8333, 0.0, 0.1259], ["C", 0.6667, 0.1667, 0.1259], ["C", 0.8333, 0.5, 0.1259], ["C", 0.0, 0.8333, 0.1259], ["C", 0.0, 0.3333, 0.1259], ["Si", 0.1667, 0.6667, 0.1678], ["Si", 0.3333, 0.0, 0.1678], ["Si", 0.1667, 0.1667, 0.1678], ["Si", 0.3333, 0.5, 0.1678], ["Si", 0.5, 0.8333, 0.1678], ["Si", 0.5, 0.3333, 0.1678], ["Si", 0.6667, 0.6667, 0.1678], ["Si", 0.8333, 0.0, 0.1678], ["Si", 0.6667, 0.1667, 0.1678], ["Si", 0.8333, 0.5, 0.1678], ["Si", 0.0, 0.8333, 0.1678], ["Si", 0.0, 0.3333, 0.1678], ["C", 1.0, 0.5, 0.1817], ["C", 0.1667, 0.8333, 0.1817], ["C", 0.0, 0.0, 0.1817], ["C", 0.1667, 0.3333, 0.1817], ["C", 0.3333, 0.6667, 0.1817], ["C", 0.3333, 0.1667, 0.1817], ["C", 0.5, 0.5, 0.1817], ["C", 0.6667, 0.8333, 0.1817], ["C", 0.5, 1.0, 0.1817], ["C", 0.6667, 0.3333, 0.1817], ["C", 0.8333, 0.6667, 0.1817], ["C", 0.8333, 0.1667, 0.1817], ["Si", 1.0, 0.5, 0.2238], ["Si", 0.1667, 0.8333, 0.2238], ["Si", 0.0, 0.0, 0.2238], ["Si", 0.1667, 0.3333, 0.2238], ["Si", 0.3333, 0.6667, 0.2238], ["Si", 0.3333, 0.1667, 0.2238], ["Si", 0.5, 0.5, 0.2238], ["Si", 0.6667, 0.8333, 0.2238], ["Si", 0.5, 1.0, 0.2238], ["Si", 0.6667, 0.3333, 0.2238], ["Si", 0.8333, 0.6667, 0.2238], ["Si", 0.8333, 0.1667, 0.2238], ["C", 0.1667, 0.6667, 0.2378], ["C", 0.3333, 0.0, 0.2378], ["C", 0.1667, 0.1667, 0.2378], ["C", 0.3333, 0.5, 0.2378], ["C", 0.5, 0.8333, 0.2378], ["C", 0.5, 0.3333, 0.2378], ["C", 0.6667, 0.6667, 0.2378], ["C", 0.8333, 0.0, 0.2378], ["C", 0.6667, 0.1667, 0.2378], ["C", 0.8333, 0.5, 0.2378], ["C", 0.0, 0.8333, 0.2378], ["C", 0.0, 0.3333, 0.2378], ["H", 0.1667, 0.6667, 0.2616], ["H", 0.3333, 0.0, 0.2616], ["H", 0.1667, 0.1667, 0.2616], ["H", 0.3333, 0.5, 0.2616], ["H", 0.5, 0.8333, 0.2616], ["H", 0.5, 0.3333, 0.2616], ["H", 0.6667, 0.6667, 0.2616], ["H", 0.8333, 0.0, 0.2616], ["H", 0.6667, 0.1667, 0.2616], ["H", 0.8333, 0.5, 0.2616], ["H", 0.0, 0.8333, 0.2616], ["H", 0.0, 0.3333, 0.2616], ["O", 0.9765, 0.6601, 0.7629], ["Ta", 0.9622, 0.1666, 0.6779], ["O", 0.9358, 0.5075, 0.8532], ["Ta", 0.5303, 0.2431, 0.8919], ["O", 0.198, 0.6922, 0.6914], ["O", 0.3788, 0.0383, 0.9116], ["O", 0.1469, 0.1572, 0.6909], ["Ta", 0.6253, 0.2845, 0.7705], ["O", 0.086, 0.3428, 0.6954], ["O", 0.9698, 0.3396, 0.9103], ["O", 0.6826, 0.6125, 0.686], ["O", 0.8239, 0.7552, 0.7278], ["O", 0.0051, 0.5174, 0.6436], ["O", 0.6044, 0.6975, 0.9015], ["Ta", 0.026, 0.659, 0.6717], ["O", 0.8715, 0.8371, 0.9147], ["O", 0.9527, 0.3466, 0.8049], ["O", 0.0723, 0.001, 0.7597], ["Ta", 0.7643, 0.8272, 0.8758], ["O", 0.7876, 0.1749, 0.8511], ["O", 0.1555, 0.3325, 0.9608], ["O", 0.6651, 0.4269, 0.743], ["O", 0.4267, 0.2449, 0.7783], ["Ga", 0.365, 0.8772, 0.8923], ["O", 0.5481, 0.9318, 0.701], ["O", 0.1775, 0.1112, 0.8242], ["Ga", 0.8329, 0.5876, 0.7335], ["O", 0.6307, 0.4121, 0.9143], ["O", 0.6454, 0.1636, 0.8064], ["O", 0.8192, 0.65, 0.9645], ["O", 0.8661, 0.681, 0.6442], ["O", 0.4295, 0.3301, 0.6954], ["O", 0.5327, 0.0816, 0.7502], ["O", 0.8122, 0.1223, 0.9616], ["O", 0.4742, 0.0001, 0.8615], ["O", 0.0967, 0.4809, 0.7482], ["O", 0.4784, 0.8441, 0.9187], ["O", 0.3526, 0.6771, 0.9645], ["Ga", 0.1857, 0.0214, 0.6723], ["O", 0.7909, 0.2624, 0.7544], ["O", 0.4937, 0.0121, 0.9656], ["O", 0.6731, 0.9025, 0.7526], ["O", 0.16, 0.2775, 0.7771], ["Ga", 0.3209, 0.0089, 0.9494], ["O", 0.1998, 0.7258, 0.8797], ["O", 0.8524, 0.9691, 0.6997], ["O", 0.7641, 0.0096, 0.9076], ["O", 0.4612, 0.8788, 0.8035], ["Ta", 0.1415, 0.1068, 0.8668], ["Ta", 0.1399, 0.3377, 0.9168], ["O", 0.319, 0.9847, 0.6915], ["Ta", 0.8173, 0.7991, 0.6753], ["Ta", 0.9947, 0.3108, 0.7669], ["O", 0.3131, 0.1546, 0.6445], ["Ta", 0.6903, 0.0653, 0.7292], ["O", 0.0458, 0.754, 0.8254], ["O", 0.1152, 0.9207, 0.8769], ["O", 0.698, 0.8255, 0.6462], ["O", 0.6587, 0.1756, 0.9109], ["Ta", 0.8556, 0.9137, 0.7506], ["O", 0.9278, 0.6103, 0.9068], ["O", 0.6542, 0.8697, 0.8468], ["Ga", 0.385, 0.9069, 0.7691], ["O", 0.9897, 0.9998, 0.6466], ["O", 0.7376, 0.4277, 0.8], ["O", 0.9974, 0.9816, 0.9692], ["O", 0.858, 0.8267, 0.7876], ["O", 0.1587, 0.3233, 0.6447], ["O", 0.671, 0.8401, 0.9613], ["O", 0.4983, 0.0024, 0.6442], ["O", 0.9668, 0.5011, 0.9623], ["O", 0.1552, 0.2928, 0.8763], ["Ga", 0.2441, 0.605, 0.7237], ["O", 0.9002, 0.5432, 0.7007], ["O", 0.3314, 0.1699, 0.9647], ["O", 0.6398, 0.3101, 0.8577], ["O", 0.1737, 0.843, 0.9641], ["O", 0.0711, 0.1263, 0.9185], ["Ta", 0.5897, 0.9948, 0.8317], ["O", 0.0159, 0.8345, 0.686], ["Ta", 0.8049, 0.353, 0.8308], ["Ta", 0.8127, 0.5067, 0.9397], ["O", 0.3498, 0.2159, 0.8787], ["O", 0.1779, 0.8343, 0.6442], ["O", 0.8582, 0.172, 0.6439], ["O", 0.6665, 0.3568, 0.6464], ["O", 0.3364, 0.7674, 0.7441], ["Ta", 0.4773, 0.6611, 0.9344], ["O", 0.8286, 0.712, 0.8607], ["O", 0.2442, 0.9505, 0.7837], ["O", 0.9122, 0.1219, 0.747], ["O", 0.4583, 0.473, 0.6463], ["O", 0.3129, 0.5197, 0.9143], ["Ta", 0.3894, 0.8742, 0.6752], ["O", 0.3466, 0.5337, 0.705], ["O", 0.935, 0.0139, 0.865], ["O", 0.8063, 0.1814, 0.6988], ["Ga", 0.5821, 0.4283, 0.6704], ["Ta", 0.0198, 0.7078, 0.8699], ["Ta", 0.0343, 0.8118, 0.7881], ["O", 0.6811, 0.3411, 0.9649], ["Ta", 0.2267, 0.148, 0.784], ["O", 0.3553, 0.7089, 0.6463], ["Ta", 0.2877, 0.3709, 0.6811], ["Ga", 0.6253, 0.0211, 0.9369], ["O", 0.5036, 0.5352, 0.9623], ["Ta", 0.8943, 0.9869, 0.9368], ["Ga", 0.8184, 0.1902, 0.8906]]}, "structure_after_r2scan": {"lattice_angstrom": [[9.228, 5.328, 0.0], [-9.228, 5.328, 0.0], [0.0, 0.0, 45.008]], "sites_fractional": [["Si", 0.0017, 0.5012, 0.6071], ["Si", 0.17, 0.8341, 0.6075], ["Si", 0.9984, 0.0009, 0.6091], ["Si", 0.1651, 0.3318, 0.6082], ["Si", 0.3375, 0.6745, 0.6103], ["Si", 0.3288, 0.1627, 0.6089], ["Si", 0.4902, 0.4937, 0.6096], ["Si", 0.6713, 0.8317, 0.6097], ["Si", 0.5026, 0.0022, 0.608], ["Si", 0.6653, 0.337, 0.6101], ["Si", 0.838, 0.6665, 0.6077], ["Si", 0.8359, 0.1674, 0.6081], ["C", 0.1692, 0.6678, 0.5943], ["C", 0.3351, 0.0002, 0.5943], ["C", 0.1644, 0.1656, 0.5945], ["C", 0.3309, 0.5029, 0.5958], ["C", 0.5059, 0.8356, 0.5954], ["C", 0.4967, 0.3314, 0.5954], ["C", 0.6649, 0.6614, 0.5963], ["C", 0.8328, 0.999, 0.5947], ["C", 0.669, 0.1707, 0.596], ["C", 0.8336, 0.4993, 0.5944], ["C", 0.0023, 0.8361, 0.5948], ["C", 0.0007, 0.3342, 0.5944], ["Si", 0.1676, 0.6669, 0.5528], ["Si", 0.3335, 0.0, 0.5527], ["Si", 0.1659, 0.1661, 0.5529], ["Si", 0.3328, 0.5008, 0.5534], ["Si", 0.5013, 0.8335, 0.5533], ["Si", 0.4993, 0.3329, 0.5534], ["Si", 0.6658, 0.6651, 0.5535], ["Si", 0.833, 0.9996, 0.553], ["Si", 0.6671, 0.1676, 0.5534], ["Si", 0.8329, 0.4996, 0.5528], ["Si", 0.0007, 0.8343, 0.5528], ["Si", 0.0002, 0.3335, 0.5527], ["C", 0.1667, 0.5, 0.5391], ["C", 0.3333, 0.8333, 0.5391], ["C", 0.1667, 1.0, 0.5391], ["C", 0.3333, 0.3333, 0.5391], ["C", 0.5, 0.6667, 0.5391], ["C", 0.5, 0.1667, 0.5391], ["C", 0.6667, 0.5, 0.5391], ["C", 0.8333, 0.8333, 0.5391], ["C", 0.6667, 1.0, 0.5391], ["C", 0.8333, 0.3333, 0.5391], ["C", 0.0, 0.6667, 0.5391], ["C", 0.0, 0.1667, 0.5391], ["Si", 0.1667, 0.5, 0.497], ["Si", 0.3333, 0.8333, 0.497], ["Si", 0.1667, 1.0, 0.497], ["Si", 0.3333, 0.3333, 0.497], ["Si", 0.5, 0.6667, 0.497], ["Si", 0.5, 0.1667, 0.497], ["Si", 0.6667, 0.5, 0.497], ["Si", 0.8333, 0.8333, 0.497], ["Si", 0.6667, 1.0, 0.497], ["Si", 0.8333, 0.3333, 0.497], ["Si", 0.0, 0.6667, 0.497], ["Si", 0.0, 0.1667, 0.497], ["C", 0.1667, 0.6667, 0.483], ["C", 0.3333, 0.0, 0.483], ["C", 0.1667, 0.1667, 0.483], ["C", 0.3333, 0.5, 0.483], ["C", 0.5, 0.8333, 0.483], ["C", 0.5, 0.3333, 0.483], ["C", 0.6667, 0.6667, 0.483], ["C", 0.8333, 0.0, 0.483], ["C", 0.6667, 0.1667, 0.483], ["C", 0.8333, 0.5, 0.483], ["C", 0.0, 0.8333, 0.483], ["C", 0.0, 0.3333, 0.483], ["Si", 0.1667, 0.6667, 0.441], ["Si", 0.3333, 0.0, 0.441], ["Si", 0.1667, 0.1667, 0.441], ["Si", 0.3333, 0.5, 0.441], ["Si", 0.5, 0.8333, 0.441], ["Si", 0.5, 0.3333, 0.441], ["Si", 0.6667, 0.6667, 0.441], ["Si", 0.8333, 0.0, 0.441], ["Si", 0.6667, 0.1667, 0.441], ["Si", 0.8333, 0.5, 0.441], ["Si", 0.0, 0.8333, 0.441], ["Si", 0.0, 0.3333, 0.441], ["C", 1.0, 0.5, 0.4272], ["C", 0.1667, 0.8333, 0.4272], ["C", 0.0, 0.0, 0.4272], ["C", 0.1667, 0.3333, 0.4272], ["C", 0.3333, 0.6667, 0.4272], ["C", 0.3333, 0.1667, 0.4272], ["C", 0.5, 0.5, 0.4272], ["C", 0.6667, 0.8333, 0.4272], ["C", 0.5, 1.0, 0.4272], ["C", 0.6667, 0.3333, 0.4272], ["C", 0.8333, 0.6667, 0.4272], ["C", 0.8333, 0.1667, 0.4272], ["Si", 1.0, 0.5, 0.3851], ["Si", 0.1667, 0.8333, 0.3851], ["Si", 0.0, 0.0, 0.3851], ["Si", 0.1667, 0.3333, 0.3851], ["Si", 0.3333, 0.6667, 0.3851], ["Si", 0.3333, 0.1667, 0.3851], ["Si", 0.5, 0.5, 0.3851], ["Si", 0.6667, 0.8333, 0.3851], ["Si", 0.5, 1.0, 0.3851], ["Si", 0.6667, 0.3333, 0.3851], ["Si", 0.8333, 0.6667, 0.3851], ["Si", 0.8333, 0.1667, 0.3851], ["C", 0.1667, 0.6667, 0.3711], ["C", 0.3333, 0.0, 0.3711], ["C", 0.1667, 0.1667, 0.3711], ["C", 0.3333, 0.5, 0.3711], ["C", 0.5, 0.8333, 0.3711], ["C", 0.5, 0.3333, 0.3711], ["C", 0.6667, 0.6667, 0.3711], ["C", 0.8333, 0.0, 0.3711], ["C", 0.6667, 0.1667, 0.3711], ["C", 0.8333, 0.5, 0.3711], ["C", 0.0, 0.8333, 0.3711], ["C", 0.0, 0.3333, 0.3711], ["H", 0.1667, 0.6667, 0.3473], ["H", 0.3333, 0.0, 0.3473], ["H", 0.1667, 0.1667, 0.3473], ["H", 0.3333, 0.5, 0.3473], ["H", 0.5, 0.8333, 0.3473], ["H", 0.5, 0.3333, 0.3473], ["H", 0.6667, 0.6667, 0.3473], ["H", 0.8333, 0.0, 0.3473], ["H", 0.6667, 0.1667, 0.3473], ["H", 0.8333, 0.5, 0.3473], ["H", 0.0, 0.8333, 0.3473], ["H", 0.0, 0.3333, 0.3473], ["Si", 0.9942, 0.4988, 0.9987], ["Si", 0.166, 0.8322, 0.0001], ["Si", 0.0013, 0.9971, 0.0047], ["Si", 0.1636, 0.3322, 0.9975], ["Si", 0.3333, 0.667, 0.9999], ["Si", 0.3327, 0.1697, 0.0005], ["Si", 0.4991, 0.5039, 0.9987], ["Si", 0.6668, 0.8337, 0.9992], ["Si", 0.4987, 0.001, 0.0021], ["Si", 0.667, 0.3329, 0.0007], ["Si", 0.8307, 0.6643, 0.0016], ["Si", 0.8293, 0.159, 0.9984], ["C", 0.1644, 0.6638, 0.0129], ["C", 0.3318, 0.0008, 0.0147], ["C", 0.1666, 0.1695, 0.0143], ["C", 0.3304, 0.4978, 0.013], ["C", 0.5008, 0.834, 0.0139], ["C", 0.5006, 0.3368, 0.0131], ["C", 0.6655, 0.6679, 0.0136], ["C", 0.8319, 0.9978, 0.0146], ["C", 0.6677, 0.1659, 0.0139], ["C", 0.832, 0.4994, 0.015], ["C", 0.9991, 0.8284, 0.0153], ["C", 0.9959, 0.3307, 0.0114], ["Si", 0.1659, 0.6657, 0.0554], ["Si", 0.3328, 1.0, 0.0562], ["Si", 0.1673, 0.1684, 0.0561], ["Si", 0.3324, 0.4989, 0.0553], ["Si", 0.5004, 0.8332, 0.0559], ["Si", 0.5002, 0.3345, 0.0555], ["Si", 0.6662, 0.6669, 0.0558], ["Si", 0.832, 0.9995, 0.0563], ["Si", 0.6676, 0.1668, 0.0559], ["Si", 0.8334, 0.4999, 0.0563], ["Si", 0.9998, 0.8314, 0.0566], ["Si", 0.9991, 0.3327, 0.0549], ["C", 0.1667, 0.5, 0.0698], ["C", 0.3333, 0.8333, 0.0698], ["C", 0.1667, 1.0, 0.0698], ["C", 0.3333, 0.3333, 0.0698], ["C", 0.5, 0.6667, 0.0698], ["C", 0.5, 0.1667, 0.0698], ["C", 0.6667, 0.5, 0.0698], ["C", 0.8333, 0.8333, 0.0698], ["C", 0.6667, 1.0, 0.0698], ["C", 0.8333, 0.3333, 0.0698], ["C", 0.0, 0.6667, 0.0698], ["C", 0.0, 0.1667, 0.0698], ["Si", 0.1667, 0.5, 0.1119], ["Si", 0.3333, 0.8333, 0.1119], ["Si", 0.1667, 1.0, 0.1119], ["Si", 0.3333, 0.3333, 0.1119], ["Si", 0.5, 0.6667, 0.1119], ["Si", 0.5, 0.1667, 0.1119], ["Si", 0.6667, 0.5, 0.1119], ["Si", 0.8333, 0.8333, 0.1119], ["Si", 0.6667, 1.0, 0.1119], ["Si", 0.8333, 0.3333, 0.1119], ["Si", 0.0, 0.6667, 0.1119], ["Si", 0.0, 0.1667, 0.1119], ["C", 0.1667, 0.6667, 0.1259], ["C", 0.3333, 0.0, 0.1259], ["C", 0.1667, 0.1667, 0.1259], ["C", 0.3333, 0.5, 0.1259], ["C", 0.5, 0.8333, 0.1259], ["C", 0.5, 0.3333, 0.1259], ["C", 0.6667, 0.6667, 0.1259], ["C", 0.8333, 0.0, 0.1259], ["C", 0.6667, 0.1667, 0.1259], ["C", 0.8333, 0.5, 0.1259], ["C", 0.0, 0.8333, 0.1259], ["C", 0.0, 0.3333, 0.1259], ["Si", 0.1667, 0.6667, 0.1678], ["Si", 0.3333, 0.0, 0.1678], ["Si", 0.1667, 0.1667, 0.1678], ["Si", 0.3333, 0.5, 0.1678], ["Si", 0.5, 0.8333, 0.1678], ["Si", 0.5, 0.3333, 0.1678], ["Si", 0.6667, 0.6667, 0.1678], ["Si", 0.8333, 0.0, 0.1678], ["Si", 0.6667, 0.1667, 0.1678], ["Si", 0.8333, 0.5, 0.1678], ["Si", 0.0, 0.8333, 0.1678], ["Si", 0.0, 0.3333, 0.1678], ["C", 1.0, 0.5, 0.1817], ["C", 0.1667, 0.8333, 0.1817], ["C", 0.0, 0.0, 0.1817], ["C", 0.1667, 0.3333, 0.1817], ["C", 0.3333, 0.6667, 0.1817], ["C", 0.3333, 0.1667, 0.1817], ["C", 0.5, 0.5, 0.1817], ["C", 0.6667, 0.8333, 0.1817], ["C", 0.5, 1.0, 0.1817], ["C", 0.6667, 0.3333, 0.1817], ["C", 0.8333, 0.6667, 0.1817], ["C", 0.8333, 0.1667, 0.1817], ["Si", 1.0, 0.5, 0.2238], ["Si", 0.1667, 0.8333, 0.2238], ["Si", 0.0, 0.0, 0.2238], ["Si", 0.1667, 0.3333, 0.2238], ["Si", 0.3333, 0.6667, 0.2238], ["Si", 0.3333, 0.1667, 0.2238], ["Si", 0.5, 0.5, 0.2238], ["Si", 0.6667, 0.8333, 0.2238], ["Si", 0.5, 1.0, 0.2238], ["Si", 0.6667, 0.3333, 0.2238], ["Si", 0.8333, 0.6667, 0.2238], ["Si", 0.8333, 0.1667, 0.2238], ["C", 0.1667, 0.6667, 0.2378], ["C", 0.3333, 0.0, 0.2378], ["C", 0.1667, 0.1667, 0.2378], ["C", 0.3333, 0.5, 0.2378], ["C", 0.5, 0.8333, 0.2378], ["C", 0.5, 0.3333, 0.2378], ["C", 0.6667, 0.6667, 0.2378], ["C", 0.8333, 0.0, 0.2378], ["C", 0.6667, 0.1667, 0.2378], ["C", 0.8333, 0.5, 0.2378], ["C", 0.0, 0.8333, 0.2378], ["C", 0.0, 0.3333, 0.2378], ["H", 0.1667, 0.6667, 0.2616], ["H", 0.3333, 0.0, 0.2616], ["H", 0.1667, 0.1667, 0.2616], ["H", 0.3333, 0.5, 0.2616], ["H", 0.5, 0.8333, 0.2616], ["H", 0.5, 0.3333, 0.2616], ["H", 0.6667, 0.6667, 0.2616], ["H", 0.8333, 0.0, 0.2616], ["H", 0.6667, 0.1667, 0.2616], ["H", 0.8333, 0.5, 0.2616], ["H", 0.0, 0.8333, 0.2616], ["H", 0.0, 0.3333, 0.2616], ["O", 0.978, 0.6541, 0.7628], ["Ta", 0.9609, 0.1605, 0.6774], ["O", 0.9383, 0.5037, 0.8531], ["Ta", 0.5333, 0.2404, 0.892], ["O", 0.1975, 0.6892, 0.6918], ["O", 0.3801, 0.0361, 0.9118], ["O", 0.1462, 0.1513, 0.6906], ["Ta", 0.6259, 0.2773, 0.7707], ["O", 0.0838, 0.3348, 0.6956], ["O", 0.9727, 0.3366, 0.9102], ["O", 0.6808, 0.6091, 0.6859], ["O", 0.8242, 0.7479, 0.7283], ["O", 0.0058, 0.5152, 0.6435], ["O", 0.6087, 0.6954, 0.9023], ["Ta", 0.0257, 0.6553, 0.6714], ["O", 0.8775, 0.8387, 0.9146], ["O", 0.9547, 0.3389, 0.8048], ["O", 0.0705, 0.9939, 0.7609], ["Ta", 0.7658, 0.8244, 0.876], ["O", 0.7901, 0.1703, 0.8513], ["O", 0.1556, 0.3297, 0.9608], ["O", 0.6665, 0.4188, 0.7429], ["O", 0.4288, 0.2385, 0.7788], ["Ga", 0.3666, 0.8753, 0.8926], ["O", 0.5455, 0.9237, 0.7013], ["O", 0.178, 0.1071, 0.8243], ["Ga", 0.8334, 0.581, 0.7335], ["O", 0.633, 0.4097, 0.914], ["O", 0.6474, 0.1578, 0.8067], ["O", 0.8203, 0.6498, 0.9643], ["O", 0.8652, 0.6778, 0.6442], ["O", 0.4297, 0.3261, 0.6952], ["O", 0.5322, 0.0734, 0.7505], ["O", 0.8122, 0.1203, 0.9616], ["O", 0.4765, 0.9991, 0.8619], ["O", 0.0945, 0.4734, 0.7473], ["O", 0.4818, 0.843, 0.9186], ["O", 0.3522, 0.6756, 0.9642], ["Ga", 0.1843, 0.0154, 0.6717], ["O", 0.7908, 0.2545, 0.7544], ["O", 0.4944, 0.011, 0.9654], ["O", 0.6703, 0.8929, 0.7527], ["O", 0.1613, 0.2713, 0.7762], ["Ga", 0.322, 0.0075, 0.9497], ["O", 0.2022, 0.7237, 0.8796], ["O", 0.8515, 0.963, 0.7], ["O", 0.7663, 0.0065, 0.9077], ["O", 0.4591, 0.8741, 0.8044], ["Ta", 0.1442, 0.1049, 0.867], ["Ta", 0.1443, 0.3376, 0.9167], ["O", 0.319, 0.9809, 0.6911], ["Ta", 0.8152, 0.7945, 0.675], ["Ta", 0.9955, 0.3043, 0.7666], ["O", 0.3113, 0.1522, 0.6445], ["Ta", 0.6896, 0.0565, 0.7293], ["O", 0.0481, 0.749, 0.8255], ["O", 0.1172, 0.9176, 0.8766], ["O", 0.6971, 0.8229, 0.6461], ["O", 0.6613, 0.1726, 0.9109], ["Ta", 0.8531, 0.9047, 0.7511], ["O", 0.9288, 0.6075, 0.9067], ["O", 0.6551, 0.8644, 0.847], ["Ga", 0.3852, 0.8992, 0.7695], ["O", 0.9887, 0.9966, 0.6465], ["O", 0.7391, 0.4209, 0.8001], ["O", 0.9995, 0.9812, 0.9691], ["O", 0.8572, 0.8182, 0.788], ["O", 0.1581, 0.3201, 0.6446], ["O", 0.6687, 0.8377, 0.9613], ["O", 0.4985, 0.0004, 0.6443], ["O", 0.9696, 0.5011, 0.9623], ["O", 0.1596, 0.292, 0.8761], ["Ga", 0.2438, 0.5993, 0.7234], ["O", 0.8993, 0.5391, 0.7003], ["O", 0.3321, 0.1687, 0.9645], ["O", 0.6428, 0.3065, 0.8577], ["O", 0.1742, 0.8419, 0.9639], ["O", 0.0757, 0.1244, 0.9178], ["Ta", 0.5903, 0.9898, 0.8322], ["O", 0.0145, 0.8309, 0.6859], ["Ta", 0.8084, 0.3476, 0.8309], ["Ta", 0.8158, 0.5061, 0.9402], ["O", 0.3528, 0.2135, 0.8787], ["O", 0.1767, 0.8318, 0.6443], ["O", 0.8564, 0.1687, 0.644], ["O", 0.6659, 0.3537, 0.6462], ["O", 0.3371, 0.7552, 0.7456], ["Ta", 0.4802, 0.6604, 0.9351], ["O", 0.8314, 0.7103, 0.8608], ["O", 0.2445, 0.9441, 0.7831], ["O", 0.9103, 0.1129, 0.7477], ["O", 0.4582, 0.4699, 0.6461], ["O", 0.3167, 0.5194, 0.9141], ["Ta", 0.3893, 0.8703, 0.6747], ["O", 0.3448, 0.5284, 0.704], ["O", 0.9373, 0.011, 0.8648], ["O", 0.8046, 0.1735, 0.6989], ["Ga", 0.5815, 0.4248, 0.6701], ["Ta", 0.0219, 0.7046, 0.8698], ["Ta", 0.0345, 0.8052, 0.7881], ["O", 0.682, 0.3404, 0.9647], ["Ta", 0.2284, 0.1432, 0.7842], ["O", 0.353, 0.706, 0.646], ["Ta", 0.2865, 0.3638, 0.6807], ["Ga", 0.6277, 0.0184, 0.9374], ["O", 0.5043, 0.5326, 0.9623], ["Ta", 0.8997, 0.9881, 0.9367], ["Ga", 0.821, 0.1868, 0.8908]]}, "definitions": "The barrier for holes is the channel's valence edge less the insulator's, and that for electrons is the insulator's conduction edge less the channel's. By our own rule, the glass's valence edge passes over one filled level for every 20 anions, which in oxides usually puts it 0.2 to 0.7 eV under the highest, and with nitrogen can put it further. Its conduction edge passes over up to as many empty levels that are spread over fewer than ten atoms.", "run_times": ["r²SCAN and HSE06 on the channel's crystal (8 atoms): 8 s on 16 vCPUs (Intel Xeon).", "melt, quench and vibrations of the glass with PET-MAD, 6 runs (96 atoms): 1,334 to 1,470 s each on 4 vCPUs (AMD EPYC).", "r²SCAN relaxation of the glass in the DFT code, 6 runs (96 atoms): 262 to 1,346 s each on 16 vCPUs (Intel Xeon).", "levels of the glass in the DFT code, once with HSE06 and twice with dielectric-dependent PBE0, 6 runs (96 atoms): 199 to 404 s each on 16 vCPUs (AMD EPYC).", "melt and quench of the insulator on the channel with PET-MAD, 10 runs (276 atoms): 1,074 to 2,753 s each on 16 vCPUs (AMD EPYC).", "r²SCAN relaxation of the stack in the DFT code, 10 runs (372 atoms): 170 to 690 s each on 16 vCPUs (AMD EPYC, Intel Xeon)."]}